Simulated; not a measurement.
{"material": "CuZn", "structure_type": "space group Pm-3m", "space_group": "Pm-3m (221)", "method": "Plane-wave PAW DFT, on a perfect, fully ordered crystal. r²SCAN, PBEsol and RPBE each relaxed it at 0 K within its space group, and searched its primitive cell for a lower electronic or magnetic state. Each keeps its own lattice. The main method is r²SCAN, whose lattice and moments any further method takes, with no such search. Spin–orbit coupling is left out unless it's named. The linearised Boltzmann equation was solved with harmonic phonons and their couplings from density-functional perturbation theory. It leaves out thermal expansion, anharmonicity, defects, and scattering by other electrons or by spins. A mean resistivity is that of the mean conductivity. A mean free path is the Fermi surface's ρλ over the resistivity, unless it's weighted by the current.", "lab_check": "This method missed its lab check. At room temperature the main method differed from the measured phonon-limited resistivities of 10 compounds by a factor of 1.6 on average (7 too low). Studies of one compound can differ by 70%. It differed from 16 less certain values, most of which include defects' resistance, by a factor of 1.9 on average (15 too low).", "conventional_cell_by_method": {"r²SCAN": {"a_A": 2.9185}, "PBEsol": {"a_A": 2.9085}, "RPBE": {"a_A": 3.0014}}, "primitive_cell_in_r²SCAN": {"vectors_A": [[2.9185, 0.0, 0.0], [0.0, 2.9185, 0.0], [0.0, 0.0, 2.9185]], "fractional_sites": [["Cu", 0.0, 0.0, 0.0], ["Zn", 0.5, 0.5, 0.5]]}, "by_method": {"r²SCAN": {"resistivity_uohm_cm": {"295 K": 3.87, "373 K": 4.95, "673 K": 9.05}, "at_295_K": {"mean_free_path_nm": 18.4, "current_weighted_mean_free_path_nm": 19.2}, "on_the_0_K_Fermi_surface": {"electron_phonon_coupling": 0.3, "transport_coupling": 0.335, "log_mean_phonon_meV": 12.7, "squared_plasma_energy_eV2": 97.5}}, "PBEsol": {"resistivity_uohm_cm": {"295 K": 4.16, "373 K": 5.32, "673 K": 9.72}, "at_295_K": {"mean_free_path_nm": 16.9, "current_weighted_mean_free_path_nm": 17.8}, "on_the_0_K_Fermi_surface": {"electron_phonon_coupling": 0.31, "transport_coupling": 0.351, "log_mean_phonon_meV": 11.7, "squared_plasma_energy_eV2": 94.8}}, "RPBE": {"resistivity_uohm_cm": {"295 K": 4.97, "373 K": 6.34, "673 K": 11.5}, "at_295_K": {"mean_free_path_nm": 14.9, "current_weighted_mean_free_path_nm": 15.7}, "on_the_0_K_Fermi_surface": {"electron_phonon_coupling": 0.358, "transport_coupling": 0.392, "log_mean_phonon_meV": 10.2, "squared_plasma_energy_eV2": 89.3}}}, "mean_resistivity_at_295_K": {"range_across_methods_as_percent_of_their_mean": 25.0, "over_copper's_in_the_same_functional": {"r²SCAN": 2.33, "PBEsol": 2.57, "RPBE": 2.66}}, "convergence_in_r²SCAN_at_295_K": {"meshes": {"electrons": [20, 20, 20], "phonons": [5, 5, 5], "scattering": [20, 20, 20]}, "compared_with": {"electrons": [28, 28, 28], "phonons": [7, 7, 7], "scattering": [28, 28, 28]}, "largest_change_of_the_resistivity_along_an_axis_percent": 0.9}, "run_times": ["r²SCAN relaxation of the crystal, with a search for lower electronic states, in the DFT code (2 atoms): 16 s on 32 vCPUs (AMD EPYC).", "PBEsol relaxation of the crystal, with a search for lower electronic states, in the DFT code (2 atoms): 21 s on 32 vCPUs (AMD EPYC).", "RPBE relaxation of the crystal, with a search for lower electronic states, in the DFT code (2 atoms): 24 s on 32 vCPUs (AMD EPYC).", "r²SCAN phonons and phonon-limited resistivity, in the DFT code (2 atoms): 105 s on 32 vCPUs (AMD EPYC).", "PBEsol phonons and phonon-limited resistivity, in the DFT code, 2 runs (2 atoms): 179 to 183 s each on 32 vCPUs (Intel Xeon).", "RPBE phonons and phonon-limited resistivity, in the DFT code, 2 runs (2 atoms): 77 to 85 s each on 32 vCPUs (AMD EPYC).", "r²SCAN phonons and phonon-limited resistivity, in the DFT code, 2 runs (2 atoms): 32 to 56 s each on one H100."]}